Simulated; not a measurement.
{"formula": "ZrTi2Nb2", "space_group": "P2/c", "property": "plasma frequency and Fermi velocity", "method": {"name": "r²SCAN", "program": "The DFT code and BoltzTraP2 26.3.1", "known_error": "In our tests on 28 metals, its plasma frequencies missed the measured ones by 13% in the median and were mostly too high, most of all in the magnets Fe and FeSn, at 1.7 and 2.6 times the measured."}, "notes": ["BoltzTraP2 interpolated the bands from 8920 irreducible k-points. The sums over the Fermi surface are at 300 K, without spin–orbit coupling. The plasma frequency is Drude's, unscreened. All electrons are taken to have one mean free path λ, which isn't calculated. Correlations that make electrons heavier are left out.", "These are the figures of the magnetic order that is given, and can change much with that order."], "caution": "The crystal's structure or ground state is in some doubt; see the notes after the results.", "structure": {"cell": {"a": 5.715, "b": 4.875, "c": 7.83, "beta": 120.99}, "sites": [["Zr", "2e", 0, 0.1968, 0.25], ["Ti", "4g", 0.2118, 0.2976, 0.6625], ["Nb", "4g", 0.3975, 0.2396, 0.0555]], "relaxed_in": "r²SCAN", "starting_structure": "a calculated one from the Alexandria database"}, "values": {"plasma_frequency_eV": 2.57, "rms_fermi_velocity_1e5_m_per_s": 1.93, "resistivity_times_mean_free_path_1e-16_ohm_m2": 15.6, "lowest_plasma_frequency_eV": 2.16, "highest_plasma_frequency_eV": 2.82, "resistivity_times_mean_free_path_along_best_axis_1e-16_ohm_m2": 13.3, "resistivity_times_mean_free_path_along_worst_axis_1e-16_ohm_m2": 21.0}, "ground_state": {"method": "r²SCAN", "program": "dft", "energy_above_hull_meV_per_atom": 92, "magnetic_order": "antiferromagnetic", "kind_of_order_is_decided_in_this_method": false}, "notes_on_the_results": {"notes": ["The plasma frequency is 2.82 eV at 13° from the normal to the ab plane, 2.69 at 13° from a and 2.16 along b, with a root mean square of 2.57. On their own k-mesh, these sums have 1.28 states per eV and atom at the Fermi level.", "The resistivity times λ is 13.3 × 10⁻¹⁶ Ω m² at 10° from the normal to the ab plane, 14.4 at 10° from a and 21.0 along b, with a harmonic mean of 15.6.", "The remaining notes are on the crystal's structure and ground state.", "The crystal's relaxation began in space group C2/m with 5 atoms in the primitive cell, and didn't keep that symmetry.", "The magnetic order is undecided, since the lowest states are too close to rank with confidence. DFT often gives a metal weak moments that the real one lacks, so this one's may not be real."]}, "run_times": {"this_property": ["r²SCAN single point with band energies, 44 runs (20 atoms, 240 k-points, spin-polarised): from 69 s (bands at 65 k-points) to 2.4 min (bands at 357 k-points) on 16 vCPUs (AMD EPYC), summing to 80 min.", "BoltzTraP2, band interpolation and Boltzmann transport, 4 runs (20 atoms): from 4 s (36 bands, 65 irreducible k-points) to 15 s (38 bands, 1,195 irreducible k-points) on 4 vCPUs (AMD EPYC), summing to 34 s.", "BoltzTraP2, band interpolation and Boltzmann transport, 2 runs (20 atoms, 38 bands): 52 s (3,206 irreducible k-points) and 4.2 min (8,920 irreducible k-points) on 32 vCPUs.", "Together these used 24 vCPU-hours."]}}